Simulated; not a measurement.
{"material": "amorphous Si₈₇Al₇Ca₆ oxynitride with 76% N", "family": "silicate glasses and oxynitrides", "design": {"base": "Si", "second": "Al", "second_percent": 7, "third": "Ca", "third_percent": 6, "fourth": null, "fourth_percent": 0, "nitrogen": 76}, "nominal_atomic_percent": {"Al": 2.94, "Ca": 2.52, "N": 44.07, "O": 13.92, "Si": 36.55}, "method": "One cell of this glass, which learned potentials quenched from the melt and DFT then relaxed. One cell's values scatter about the glass's. Springs kept the hot anions from pairing. So fast a quench leaves more disorder than a real glass has, and the composition may really crystallise or unmix. VASP then calculated the cells in r²SCAN+rVV10 at one k-point, without spin. A cell counts as relaxed if no force is over 0.15 eV/Å. A learned potential proposes how the ions follow a strain or a field, and directions in which it slides are pinned. That can leave one cell's modulus a fifth too high. The moduli are Voigt's averages, an upper bound. Neighbours are counted within 1.32 times the cation's usual distance to its three nearest anions, and their means are over the cations. The mean bond length averages each kind of bond's median. The formation energy is from the elements' crystals and molecules, whose runs had their own cutoff and k-meshes, with no correction. The electrons' responses are plain r²SCAN's. The spectrum is of independent electrons on a finer mesh, with the empty bands raised by HSE06's shift. Tauc's line is fitted where α is 30,000 to 200,000 per cm, and no gap is given where it ends well below the cells' lowest transitions. The index is at 633 nm, from ε∞ in a finite field, with that spectrum's dispersion.", "check_against_measurements": {"summary": "Against measurements on dense films and bulk glasses of oxides and oxynitrides, this method's mean error, and its root-mean-square error in a change, were: density 1% low and 5% (45 cases); Young's modulus 18% low and 21% (29 cases); index 1% high and 3% (34 cases); dielectric constant κ 3% low and 37% (76 cases); Tauc gap 13% low and 23% (31 cases, and 1 with no value). Over amorphous materials of all sorts, they were 1% high and 2% for 50 bond lengths, and 1% high and 13% for 53 coordination numbers. No formation energy or thermal conductivity was compared.", "properties": {"density": {"bar": "met", "least_change_taken_as_resolved": "12%"}, "Young's modulus": {"bar": "missed, with an error in a change of 21% (23% among films), against a bar of 11% and 64% for predicting no change", "least_change_taken_as_resolved": "26%"}, "refractive index": {"bar": "missed, with an error in a change of 4.1% among films, against a bar of 3.5% and 19% for predicting no change", "least_change_taken_as_resolved": "7%"}, "dielectric constant κ": {"bar": "missed, with an error in a change of 37% (45% among films), against a bar of 15% and 90% for predicting no change", "least_change_taken_as_resolved": "45%"}, "Tauc gap": {"bar": "missed, with an error in a change of 23%, against a bar of 9% and 39% for predicting no change", "least_change_taken_as_resolved": "26%"}, "mean bond length": {"bar": "missed, with an error in a change of 2.7% among films, against a bar of 2% and 22% for predicting no change", "least_change_taken_as_resolved": "4%"}, "mean coordination number": {"bar": "missed, with an error in a change of 13% (15% among films), against a bar of 10% and 69% for predicting no change", "least_change_taken_as_resolved": "17%"}}}, "atoms_in_the_cell": {"Al": 3, "Ca": 2, "N": 43, "O": 14, "Si": 36}, "density_g_per_cm3": 2.931, "youngs_modulus_gpa": 199.403, "mean_coordination": 4.098, "mean_bond_length_angstrom": 1.799, "formation_energy_ev_per_atom": -1.52, "static_dielectric_constant": 8.581, "refractive_index": 1.919, "tauc_gap_ev": 5.029, "bulk_modulus_gpa": 127.921, "shear_modulus_gpa": 80.392, "electronic_dielectric_constant": 3.588, "hse06_gap_between_levels_at_gamma_ev": 4.303, "failures": [], "structure_from_the_learned_potential": {"cubic_cell_side_angstrom": 10.423, "positions_angstrom": {"Al": [[10.198, 9.864, 9.495], [1.249, 0.583, 1.693], [4.938, 9.857, 10.328]], "Ca": [[1.856, 1.972, 9.305], [7.88, 4.464, 6.416]], "N": [[9.142, 4.256, 10.379], [4.187, 5.905, 7.692], [5.992, 8.061, 3.145], [7.843, 6.333, 3.277], [0.793, 5.978, 9.381], [6.598, 1.665, 5.174], [3.869, 3.283, 8.76], [5.144, 5.371, 3.264], [3.595, 5.86, 10.211], [2.554, 1.861, 1.994], [1.349, 10.198, 0.021], [7.601, 3.811, 4.239], [9.069, 10.161, 0.529], [4.356, 10.266, 3.69], [9.984, 8.305, 8.568], [3.725, 9.244, 1.096], [8.775, 5.787, 8.072], [7.831, 1.934, 10.391], [5.049, 8.33, 9.134], [4.276, 3.733, 1.187], [3.322, 7.529, 2.966], [1.086, 7.22, 4.298], [3.554, 6.333, 5.213], [2.767, 9.188, 5.547], [4.177, 1.437, 6.07], [4.682, 2.686, 3.572], [6.774, 1.639, 7.839], [5.548, 9.704, 6.6], [1.324, 6.984, 6.787], [1.479, 4.246, 0.84], [2.436, 8.013, 9.136], [7.01, 4.058, 1.725], [10.155, 4.932, 5.629], [0.012, 10.146, 5.499], [8.274, 1.313, 2.804], [6.111, 3.801, 9.555], [4.99, 4.045, 6.199], [1.638, 0.992, 7.306], [1.302, 9.629, 2.969], [2.146, 1.31, 4.536], [9.54, 0.761, 8.314], [2.244, 3.558, 6.477], [9.178, 7.597, 5.929]], "O": [[4.782, 0.997, 9.557], [10.072, 2.358, 6.096], [7.24, 7.792, 7.65], [0.181, 3.725, 8.169], [9.701, 4.362, 2.527], [10.334, 2.039, 1.196], [1.508, 7.408, 1.172], [6.281, 9.93, 1.033], [2.591, 4.707, 3.089], [6.255, 6.383, 5.525], [7.906, 7.914, 1.09], [8.036, 10.095, 6.119], [7.222, 9.812, 9.12], [8.616, 8.935, 3.646]], "Si": [[0.998, 7.391, 8.396], [7.698, 7.953, 2.719], [8.81, 7.392, 7.633], [5.412, 3.876, 2.452], [2.713, 3.564, 1.882], [9.869, 4.981, 8.983], [8.766, 1.238, 1.252], [1.885, 5.847, 0.209], [2.322, 8.838, 0.223], [4.861, 5.789, 6.115], [1.656, 7.948, 2.865], [0.024, 0.898, 6.836], [8.15, 4.697, 2.932], [9.068, 9.156, 5.226], [5.413, 2.301, 8.831], [7.677, 2.188, 3.992], [6.24, 6.505, 3.857], [4.456, 8.822, 2.661], [2.349, 7.519, 5.55], [3.897, 7.068, 8.967], [3.497, 1.368, 3.368], [2.495, 1.838, 6.153], [4.229, 10.125, 5.503], [7.497, 3.624, 0.144], [4.498, 4.35, 10.053], [6.724, 0.567, 6.421], [1.492, 10.137, 4.638], [3.611, 4.184, 7.324], [7.617, 9.35, 0.385], [10.266, 3.764, 1.146], [0.08, 6.544, 5.573], [5.144, 2.611, 5.235], [7.999, 1.056, 8.918], [0.479, 3.758, 6.507], [3.563, 5.935, 3.556], [6.127, 8.842, 7.986]]}}, "structure_relaxed_by_dft": {"cubic_cell_side_angstrom": 10.423, "positions_angstrom": {"Al": [[10.193, 9.862, 9.494], [1.234, 0.586, 1.692], [4.938, 9.868, 10.333]], "Ca": [[1.842, 1.964, 9.322], [7.884, 4.504, 6.395]], "N": [[9.145, 4.25, 10.371], [4.181, 5.908, 7.692], [5.993, 8.055, 3.145], [7.849, 6.331, 3.281], [0.792, 5.981, 9.39], [6.596, 1.66, 5.173], [3.861, 3.284, 8.768], [5.143, 5.367, 3.267], [3.599, 5.857, 10.208], [2.546, 1.855, 2.001], [1.339, 10.194, 0.024], [7.625, 3.802, 4.238], [9.065, 10.165, 0.528], [4.357, 10.265, 3.687], [9.98, 8.304, 8.564], [3.728, 9.239, 1.093], [8.773, 5.792, 8.079], [7.82, 1.936, 10.394], [5.048, 8.334, 9.142], [4.276, 3.723, 1.187], [3.323, 7.529, 2.951], [1.089, 7.218, 4.297], [3.558, 6.345, 5.207], [2.766, 9.189, 5.539], [4.176, 1.437, 6.074], [4.688, 2.686, 3.573], [6.775, 1.64, 7.843], [5.544, 9.712, 6.609], [1.318, 6.979, 6.786], [1.486, 4.234, 0.829], [2.436, 8.014, 9.133], [7.009, 4.064, 1.726], [10.149, 4.93, 5.612], [0.015, 10.139, 5.506], [8.286, 1.306, 2.809], [6.112, 3.809, 9.55], [4.983, 4.042, 6.207], [1.637, 1.002, 7.312], [1.303, 9.629, 2.964], [2.156, 1.306, 4.538], [9.542, 0.76, 8.318], [2.242, 3.562, 6.461], [9.171, 7.591, 5.932]], "O": [[4.784, 1.004, 9.559], [10.066, 2.353, 6.096], [7.234, 7.79, 7.655], [0.181, 3.737, 8.155], [9.709, 4.368, 2.515], [10.334, 2.031, 1.19], [1.503, 7.409, 1.171], [6.282, 9.929, 1.037], [2.592, 4.706, 3.086], [6.256, 6.369, 5.53], [7.9, 7.915, 1.093], [8.037, 10.092, 6.122], [7.227, 9.812, 9.123], [8.63, 8.93, 3.646]], "Si": [[0.996, 7.39, 8.397], [7.699, 7.951, 2.728], [8.804, 7.393, 7.636], [5.412, 3.874, 2.453], [2.712, 3.557, 1.883], [9.871, 4.984, 8.984], [8.756, 1.236, 1.254], [1.892, 5.847, 0.211], [2.327, 8.846, 0.216], [4.85, 5.783, 6.113], [1.659, 7.949, 2.865], [0.024, 0.896, 6.84], [8.157, 4.696, 2.93], [9.068, 9.15, 5.231], [5.418, 2.306, 8.828], [7.679, 2.181, 3.994], [6.242, 6.498, 3.858], [4.462, 8.821, 2.658], [2.348, 7.522, 5.556], [3.9, 7.069, 8.971], [3.505, 1.365, 3.364], [2.493, 1.84, 6.153], [4.228, 10.128, 5.502], [7.495, 3.629, 0.145], [4.502, 4.346, 10.058], [6.728, 0.569, 6.421], [1.488, 10.138, 4.632], [3.6, 4.179, 7.33], [7.619, 9.352, 0.386], [10.273, 3.758, 1.136], [0.076, 6.542, 5.567], [5.146, 2.609, 5.239], [8.0, 1.064, 8.92], [0.476, 3.759, 6.491], [3.563, 5.941, 3.551], [6.124, 8.842, 7.992]]}}, "run_times": ["melt and quench on the learned potential PET-MAD-S 1.6 (with VASP's single points, to correct its pressure), 6 runs (98 to 102 atoms): 5,792 to 11,791 s each on 4 vCPUs (AMD EPYC).", "r²SCAN+rVV10 relaxation in VASP, 6 runs (98 to 102 atoms): 163 to 736 s each on 16 vCPUs (AMD EPYC, Intel Xeon).", "r²SCAN response to a field in VASP, 4 runs (98 to 102 atoms): 431 to 1,408 s each on 16 vCPUs (AMD EPYC, Intel Xeon).", "r²SCAN+rVV10 force constants in VASP, 4 runs (98 to 102 atoms): 517 to 703 s each on 16 vCPUs (AMD EPYC, Intel Xeon).", "r²SCAN+rVV10 elastic constants in VASP, 6 runs (98 to 102 atoms): 741 to 1,316 s each on 16 vCPUs (AMD EPYC, Intel Xeon).", "HSE06 levels in VASP, 4 runs (98 to 102 atoms): 126 to 173 s each on 16 vCPUs (AMD EPYC).", "r²SCAN optical spectrum in VASP, 4 runs (98 to 102 atoms): 423 to 564 s each on 16 vCPUs (AMD EPYC, Intel Xeon)."]}